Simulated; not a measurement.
{"formula": "C7H5AgN4", "space_group": "P2_1/c", "property": "Bader charges", "method": {"name": "r²SCAN+rVV10, with Bader's analysis of the density", "program": "our DFT code", "known_error": "In our tests on over 100 crystals, our DFT code's and VASP's mean charges of an element differed by 0.01 e in the median, and by about 0.3 e at most, in perchlorates, where our DFT code's match a calculation with all the electrons."}, "notes": ["Sites are numbered by element in the order of the structure's list, and are given only where an element's atoms differ by 0.05 e or more.", "A Bader charge is not an oxidation state: in a salt it's usually smaller, and in an alloy it also counts how the atoms share the space.", "Our own script averages the atoms' charges, and gives any maximum of the density on a bond between two like atoms of a non-metal or metalloid to those atoms.", "The remaining notes are on the crystal's structure and ground state.", "The gap in r²SCAN+rVV10 is typically 20 to 30% too narrow, by our tests."], "values": {"mean_charges_e": {"Ag": 0.65, "C": 0.12, "N": -0.45, "H": 0.06}, "charges_of_unlike_sites_e": {"C1": 1.0, "C2": 0.01, "C3": -0.04, "C4": -0.03, "C5": -0.05, "C6": -0.03, "C7": -0.04, "N1": -0.18, "N2": -0.18, "N3": -0.73, "N4": -0.7}, "mean_basin_volumes_Å3": {"Ag": 20.9, "C": 10.3, "N": 11.7, "H": 6.2}}, "structure": {"cell": {"a": 9.99, "b": 6.245, "c": 11.684, "beta": 108.93}, "sites": [["Ag", "4e", 0.0448, 0.144, 0.3485], ["C", "4e", 0.1778, 0.5513, 0.5393], ["C", "4e", 0.2556, 0.0625, 0.1497], ["C", "4e", 0.2857, 0.5453, 0.7601], ["C", "4e", 0.3018, 0.2269, 0.6486], ["C", "4e", 0.3617, 0.0555, 0.3671], ["C", "4e", 0.3793, 0.1271, 0.756], ["C", "4e", 0.41, 0.2357, 0.8655], ["N", "4e", 0.066, 0.6363, 0.3566], ["N", "4e", 0.0833, 0.6904, 0.9236], ["N", "4e", 0.1238, 0.0304, 0.9272], ["N", "4e", 0.1525, 0.7376, 0.0383], ["H", "4e", 0.2491, 0.7082, 0.761], ["H", "4e", 0.2763, 0.1404, 0.5641], ["H", "4e", 0.3833, 0.5302, 0.9518], ["H", "4e", 0.4162, 0.5355, 0.2536], ["H", "4e", 0.4701, 0.1579, 0.9495]], "relaxed_in": "r²SCAN+rVV10", "starting_structure": "a measured one from the Crystallography Open Database"}, "ground_state": {"method": "r²SCAN+rVV10", "program": "our DFT code", "energy_above_hull_meV_per_atom": 290, "magnetic_order": "none"}, "notes_on_the_results": {"notes": ["The remaining notes are on the crystal's structure and ground state.", "Its volume ends 6% smaller than in the measured structure from which it began. The calculation leaves out thermal and zero-point expansion."]}, "run_times": {"this_property": ["Our DFT code, r²SCAN+rVV10 single point with Bader charges (68 atoms, 60 k-points): 38 s on 16 vCPUs (AMD EPYC)."]}}